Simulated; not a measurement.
{"formula": "BaYMnTe4", "space_group": "P2_1/m", "property": "band gap", "method": {"name": "HSE06, without phonons or spin–orbit coupling", "program": "dft", "known_error": "In our tests on eight chalcogenides of divalent manganese, HSE06 missed the measured gap by 0.3 eV on average, and was about 1 eV too narrow in the one oxide."}, "notes": ["Whether the gap is direct is judged in the zone of the magnetic cell, which is twice as large as the crystal's primitive cell and folds its bands.", "Spin–orbit coupling, which is left out, may narrow or close this gap.", "In our tests on 257 tellurides, it took 0.2 eV off the gap in the median, and up to 0.6.", "HSE06 can hold up moments and open a false gap in a compound that is really a metal, as many with one d electron or a mixed valence are.", "HSE06 with spin–orbit coupling isn't set up here for magnets.", "The remaining notes are on the crystal's structure and ground state.", "r²SCAN+rVV10 can choose the wrong magnetic order, or give one to a crystal that really has none."], "caution": "The crystal's structure or ground state is in some doubt; see the notes after the results.", "values": {"band_gap_eV": 0.58, "gap_type": "direct", "least_direct_gap_eV": 0.58, "band_gap_with_spin_orbit_eV": null}, "structure": {"cell": {"a": 7.649, "b": 6.552, "c": 9.522, "beta": 107.76}, "sites": [["Ba", "2e", 0.242, 0.25, 0.0576], ["Y", "2e", 0.2659, 0.25, 0.5637], ["Mn", "2e", 0.7415, 0.25, 0.6786], ["Te", "2e", 0.5589, 0.25, 0.3978], ["Te", "2e", 0.5676, 0.25, 0.8762], ["Te", "4f", 0.0222, 0.5092, 0.7192]], "relaxed_in": "r²SCAN+rVV10", "starting_structure": "a calculated one from the Alexandria database"}, "ground_state": {"method": "r²SCAN+rVV10", "program": "dft", "energy_above_hull_meV_per_atom": 75, "band_gap_eV": 0.47, "magnetic_order": "antiferromagnetic"}, "notes_on_the_results": {"notes": ["The remaining notes are on the crystal's structure and ground state.", "In its magnetic order, a distortion strains the crystal by up to 1.0% and shifts atoms by up to 0.10 Å, which is averaged out in the structure that is given."]}, "run_times": {"this_property": ["HSE06 single point with band energies, 2 runs (28 atoms, 8 k-points, bands at 4 k-points, spin-polarised): 52 to 78 s each on 32 vCPUs (AMD EPYC).", "PBEsol+U single point, 2 runs (28 atoms, 4 k-points, spin-polarised): 16 to 17 s each on 4 vCPUs (AMD EPYC).", "PBEsol+U search for the lowest filling of the orbitals (28 atoms, 4 k-points, spin-polarised, light settings): 70 s on 4 vCPUs (AMD EPYC).", "Together these used 76 vCPU-minutes."]}}